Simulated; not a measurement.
{"series": "The hops that limit the travel of guests with a vacancy of C in 4H-SiC, at the charge +2", "what_changes": "the guest", "about": "These values are gathered from the members' own records, and the series may have further members that aren't given here. A pair of members is compared in the methods that have both. The methods disagree on it if two put it in opposite orders, each by more than any stated margin, and it's otherwise too close to tell if one is within that margin. Signs are counted likewise. A percentage is null where the mean size is within the margin. Agreement between methods doesn't show that they're right.", "quantities": [{"quantity": "the migration volume, in Å³", "methods_and_checks": ["Plane-wave PAW DFT, from supercells' stresses, with each method on its own lattice. This kind missed its check against measurements. The main methods missed five measured migration volumes, all small, by 93% of their mean size on average. Only one was in a host with a gap, germanium, where r²SCAN has the right sign but over twice the size. No saddle's anisotropy was checked. A migration volume can depend on the supercell's size, mostly in oxides and Ge. In r²SCAN a larger supercell changed 13 of 77 migration volumes by over 10% and 0.5 Å³, with a median of 19% among those. Ten of them were among the 32 in oxides, and two among the five in Ge."], "members": [{"member": "N on a site of C paired with a vacancy of C", "note": "The atom that moves most is C. In the search this pair lay above its separated parts at every Fermi level, so it isn't bound, and would last only while they can't move.", "r²SCAN": 3.8, "HSE06": 3.8, "PBEsol": 3.4}, {"member": "O on a site of C paired with a vacancy of C", "note": "The atom that moves most is C.", "r²SCAN": 2.2, "HSE06": 1.9, "PBEsol": 1.4}], "agreement": {"margin": 0.7, "all methods": {"on_each_member's_sign": {"agree": 2, "disagree": 0}, "on_each_pair's_order": {"agree": 1, "disagree": 0}}, "HSE06 against r²SCAN": {"on_each_member's_sign": {"agree": 2, "disagree": 0}, "on_each_pair's_order": {"agree": 1, "disagree": 0}, "mean_difference": -0.15, "mean_absolute_difference_as_percent_of_the_mean_size": 5.0, "mean_absolute_difference_in_changes_between_members_as_percent_of_their_mean_size": 18.8}, "PBEsol against r²SCAN": {"on_each_member's_sign": {"agree": 2, "disagree": 0}, "on_each_pair's_order": {"agree": 1, "disagree": 0}, "mean_difference": -0.6, "mean_absolute_difference_as_percent_of_the_mean_size": 20.0, "mean_absolute_difference_in_changes_between_members_as_percent_of_their_mean_size": 25.0}}}]}